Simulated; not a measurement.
{"formula": "La3ZnN", "space_group": "Pm-3m", "property": "relaxed structure and formation energy", "method": {"name": "r²SCAN+rVV10", "program": "dft"}, "notes": ["A learned potential took the relaxation's first steps, and DFT finished it. No distortion of lower symmetry was looked for, except any that an order of spins or orbitals brings, so the crystal may be unstable against one.", "The hull is built from a list of measured and predicted phases of these elements, in the same method. Most of those were relaxed by a learned potential and then loosely by DFT, which in a few left the potential's cell as it was.", "The states at the Fermi level are averaged over about 0.1 eV.", "The formation energy is relative to double hcp La, hcp Zn and N₂ molecules."], "caution": "Some of these results are doubtful; see the notes after them.", "structure": {"cell": {"a": 5.057}, "sites": [["La", "3c", 0, 0.5, 0.5], ["Zn", "1a", 0, 0, 0], ["N", "1b", 0.5, 0.5, 0.5]], "relaxed_in": "r²SCAN+rVV10", "before_relaxation": {"source": "a calculated one from the Alexandria database", "space_group": "Pm-3m", "cell": {"a": 5.08}, "sites": [["La", "3c", 0, 0.5, 0.5], ["Zn", "1a", 0, 0, 0], ["N", "1b", 0.5, 0.5, 0.5]]}}, "values": {"formation_energy_eV_per_atom": -0.762, "energy_above_hull_meV_per_atom": 55, "cohesive_energy_eV_per_atom": 4.6, "band_gap_eV": 0.0, "states_at_fermi_level_per_eV_per_atom": 0.78, "unenhanced_sommerfeld_coefficient_mJ_per_K2_per_mol_of_atoms": 1.83, "density_g_per_cm3": 6.37, "volume_Å3_per_atom": 25.86, "magnetic_order": "none", "list_of_orders": [{"order": "parallel spins", "energy_meV_per_magnetic_atom": -6.3}, {"order": "no moments", "energy_meV_per_magnetic_atom": 0}], "dimensions_of_bonding": 3, "is_polar": false, "nearest_neighbours_Å": {"La–N": 2.53, "La–Zn": 3.58}, "neighbours": {"La": "2 N at 2.53 Å (180° apart), 8 La at 3.58 Å and 4 Zn at 3.58 Å", "Zn": "12 La at 3.58 Å [cuboctahedron]", "N": "6 La at 2.53 Å [NLa₆ octahedron]"}, "lowest_mixture_of_other_formulas": [{"formula": "La4N3", "space_group": "R-3m", "share_of_atoms": 0.467, "formation_energy_eV_per_atom": -1.388, "structure_is_from": "OQMD"}, {"formula": "La2Zn", "space_group": "I4/mmm", "share_of_atoms": 0.4, "formation_energy_eV_per_atom": -0.233, "structure_is_by_analogy": true}, {"formula": "LaZn", "space_group": "Pm-3m", "share_of_atoms": 0.133, "formation_energy_eV_per_atom": -0.319, "structure_is_from": "the Materials Project"}], "energy_above_that_mixture_meV_per_atom": 21}, "notes_on_the_results": {"notes": ["The crystal lies 55 meV per atom above another structure of this formula, one from OQMD in space group Pnma. That structure has a formation energy of −0.817 eV per atom and 25.5 Å³ per atom, and is listed with 20 atoms in its primitive cell. On its own mesh of k-points, that structure's gap is zero in r²SCAN+rVV10.", "This is the lowest state found from two collinear starts. The list's distances and energies, per Zn, are from rougher runs with fewer k-points, on the structure relaxed from parallel spins. With the two compared states relaxed and with the full k-points, none of them keeps its moments."], "on_the_method": {"known_error": "On compounds with a large volume per atom in our tests, it missed measured formation enthalpies by 0.06 eV per atom and volumes by 1.7% on average. Its competing phases and elements may have used any of our builds. Put on one zero, their energies agreed within 0.13 meV per atom in nine of ten, but about one magnetic run in fifty ended in another state."}}, "run_times": {"relaxation_and_ground_state": ["The learned potential PET-MAD, first guess at the structure, which DFT may not use (5 atoms): 20 s on 4 vCPUs (Intel Xeon).", "r²SCAN+rVV10 single point, 7 runs (5 atoms): from 7 s (256 k-points, light settings) to 20 s (686 k-points, spin-polarised) on 4 vCPUs (Intel Xeon), summing to 90 s.", "r²SCAN+rVV10 relaxation (5 atoms, 500 k-points, 4 steps): 13 s on 4 vCPUs (Intel Xeon).", "r²SCAN+rVV10 single point with band energies (5 atoms, 500 k-points, bands at 78 k-points): 16 s on 4 vCPUs (Intel Xeon).", "Together these used 9.3 vCPU-minutes."]}}